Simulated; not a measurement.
{"formula": "AcCuO3", "space_group": "Pm-3m", "property": "Bader charges", "method": {"name": "r²SCAN, with Bader's analysis of the density", "program": "our DFT code", "known_error": "In our tests on over 100 crystals, our DFT code's and VASP's mean charges of an element differed by 0.01 e in the median, and by about 0.3 e at most, in perchlorates, where our DFT code's match a calculation with all the electrons."}, "notes": ["A Bader charge is not an oxidation state: in a salt it's usually smaller, and in an alloy it also counts how the atoms share the space.", "Our own script averages the atoms' charges, and gives any maximum of the density on a bond between two like atoms of a non-metal or metalloid to those atoms.", "Electrons between the atoms, as in an electride, count as an atom's unless the density has a maximum there.", "The values leave out spin–orbit coupling.", "The remaining notes are on the crystal's structure and ground state.", "Without a U, r²SCAN can turn an insulating oxide or halide with moments into a metal.", "r²SCAN can give a metal moments that are too large, or that the real one lacks, and can choose the wrong order."], "values": {"mean_charges_e": {"Cu": 1.39, "Ac": 2.3, "O": -1.23}, "mean_basin_volumes_Å3": {"Cu": 7.1, "Ac": 19.4, "O": 11.1}}, "structure": {"cell": {"a": 3.914}, "sites": [["Cu", "1a", 0, 0, 0], ["Ac", "1b", 0.5, 0.5, 0.5], ["O", "3d", 0.5, 0, 0]], "relaxed_in": "r²SCAN", "starting_structure": "a calculated one from the Materials Project"}, "ground_state": {"method": "r²SCAN", "program": "our DFT code", "energy_above_hull_meV_per_atom": 0, "magnetic_order": "antiferromagnetic"}, "run_times": {"this_property": ["Our DFT code, r²SCAN single point with Bader charges (10 atoms, 9×9×9 k-mesh, spin-polarised): 20 s on 4 vCPUs (Intel Xeon)."]}}